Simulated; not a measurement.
{"subject": "Segregation of B as an interstitial to the coincidence interface of tetragonal WSi2(110) with Ti-terminated TiN(111)", "series": ["Guests as interstitials at the coincidence interface of tetragonal WSi2(110) with Ti-terminated TiN(111), in which the guest changes", "B as an interstitial at the interfaces of WSi2 (C11b), in which the other material or the faces that meet changes"], "method": "Plane-wave PAW r²SCAN, at a cutoff of 510 eV, with no spin–orbit coupling, zero-point energy or entropy. The periodic cell has 135 sites and one guest for every 0.71 nm² of the interface, 9.0 Å from its images. Its size is fixed, and its second interface, whose atoms are held, is 13.6 Å away across the WSi2. The learned potential PET-MAD proposed forms at the interface from 66 starts. r²SCAN relaxed 6 of those forms, mostly the likeliest to be lowest. The perfect crystal, in a cell of 81 sites, was searched likewise. Throughout, the perfect crystal included, the guest is an added atom. It may prefer another sort of site, which isn't compared here. A guest beside a vacancy wasn't tried, and a large one may lie lower there. Nor was it tried on the sites of the TiN or inside that, where it may lie lower. Relaxations ran to 0.015 eV/Å, looser than the program's default, on 6 k-points with a Gaussian smearing of 0.25 eV. Each energy is a single point on 35 k-points, at a smearing of 0.15 eV, with a search for lower electronic states, extrapolated to no smearing. In those the program solves a few k-points and interpolates to the rest, which isn't its default, and the search's trials take a coarser mesh. The other cells' meshes are about as dense. The other methods are such single points on r²SCAN's lowest structures, scaled to their own volume of WSi2: PBEsol (480 eV, lengths × 0.9988) and RPBE (480 eV, lengths × 1.011). Neighbours are an element's atoms up to 1.25 times as far as its nearest. A segregation energy is a form's energy less that of the guest's lowest form in the perfect crystal, so a negative one means that the interface binds it. The perfect crystal's lowest form was also relaxed in r²SCAN in a cell of 432 sites. That changes its lowest energy by -0.40 eV in r²SCAN, -0.30 eV in PBEsol and -0.27 eV in RPBE, and the segregation energies count from there. Whether the guest would dissolve or precipitate isn't tested.", "known_errors": "In our tests on 6 cases at interfaces, twice the area moved the lowest segregation energy by 0.04 eV on average (8% of the mean size, and at most 0.11 eV), and the change in the work of separation by 0.07 eV on average (8% of the mean size, and at most 0.18 eV). Harder searches on other potentials found a form over 0.05 eV lower, in the bulk or at the interface, in none of 20 random cases, and on the faces in 4 of 20. None of those tests had a compound wire or SiO2. An added guest in a conducting compound has many forms. In MoSi2 and WSi2 a defect's energy can converge slowly with the cell's size. So a weak binding's sign may differ at a lower coverage. ", "lab_check": "Too few measurements could be compared to pass or fail our segregation energies at interfaces. Against the only one, a loosely measured enthalpy at Al's interface with Al₂O₃, r²SCAN bound the guest too weakly, by 57% of the measured size.", "clean_interface": {"method": "r²SCAN", "surface_cells_of_wire_and_partner": [4, 9], "angle_between_their_shortest_lattice_vectors_deg": 0.2, "wire_strain_percent": 0, "partner_principal_strains_percent": [1.2, 0.4], "wire_thickness_A": 13.6, "partner_thickness_A": 9.6, "wire_atoms_in_a_full_layer": 12, "wire_atoms_added_at_the_interface": 0, "wires_outer_layers": [{"atoms": 12, "spacing_from_the_partners_first_layer_A": 2.34}], "pairs_across_the_interface": {"Si-N": {"shortest_A": 3.49}, "Si-Ti": {"shortest_A": 2.46, "within_3.25_A": {"pairs_per_nm2": 19.7, "mean_A": 2.66}}, "W-N": {"shortest_A": 3.62}, "W-Ti": {"shortest_A": 2.55, "within_3.86_A": {"pairs_per_nm2": 26.8, "mean_A": 3.32}}}, "work_of_separation_J_m2": 4.49, "work_of_parting_one_layer_within_the_wire_J_m2": 4.3, "found_by": "learned potentials' searches over translations and the number of the wire's formula units, with the lowest forms relaxed in r²SCAN. The orientation and termination were chosen, and the interface was kept sharp."}, "in_the_perfect_crystal": [{"form": "interstitial", "r²SCAN": {"nearest_site_of_the_clean_cell_A": 1.74, "guest_to_neighbours_A": {"Si": [1.99, 1.99, 1.99, 1.99], "W": [2.49, 2.49, 2.49, 2.49]}, "guest_Voronoi_volume_A3": 8.9, "largest_move_of_the_host_A": 0.26, "guest_Bader_charge_e": -2.37, "guest_Hirshfeld_moment_muB": 0.0}, "PBEsol": {"guest_Hirshfeld_moment_muB": 0.0}, "RPBE": {"guest_Hirshfeld_moment_muB": 0.0}}], "at_the_interface": [{"form": "interstitial, 0.2 Å from the plane", "such_places_per_nm2": 2.82, "r²SCAN": {"nearest_site_of_the_clean_cell_A": 1.34, "guest_to_neighbours_A": {"Si": [1.89, 1.95], "Ti": [2.13, 2.26, 2.33], "W": [2.45, 2.47]}, "guest_Voronoi_volume_A3": 9.7, "largest_move_of_the_host_A": 0.56, "guest_Bader_charge_e": -2.31, "guest_Hirshfeld_moment_muB": 0.0, "segregation_energy_eV": -2.19}, "PBEsol": {"guest_Hirshfeld_moment_muB": 0.0}, "RPBE": {"guest_Hirshfeld_moment_muB": 0.0}}, {"form": "interstitial, 0.3 Å from the plane", "such_places_per_nm2": 2.82, "r²SCAN": {"nearest_site_of_the_clean_cell_A": 1.42, "guest_to_neighbours_A": {"Si": [1.89, 1.93], "Ti": [2.11, 2.32, 2.36], "W": [2.44, 2.44]}, "guest_Voronoi_volume_A3": 9.6, "largest_move_of_the_host_A": 0.48, "guest_Bader_charge_e": -2.3, "guest_Hirshfeld_moment_muB": 0.0, "segregation_energy_eV": -1.9}}, {"form": "interstitial, on the plane", "such_places_per_nm2": 1.41, "r²SCAN": {"nearest_site_of_the_clean_cell_A": 1.38, "guest_to_neighbours_A": {"Si": [1.89, 2.0], "Ti": [2.07, 2.24, 2.25], "W": [2.47, 2.47]}, "guest_Voronoi_volume_A3": 9.5, "largest_move_of_the_host_A": 0.51, "guest_Bader_charge_e": -2.23, "guest_Hirshfeld_moment_muB": 0.0, "segregation_energy_eV": -1.61}}, {"form": "interstitial, 0.1 Å from the plane", "such_places_per_nm2": 2.82, "r²SCAN": {"nearest_site_of_the_clean_cell_A": 1.44, "guest_to_neighbours_A": {"Si": [1.9, 1.99], "Ti": [2.1, 2.25, 2.41], "W": [2.2]}, "guest_Voronoi_volume_A3": 9.8, "largest_move_of_the_host_A": 0.49, "guest_Bader_charge_e": -2.06, "guest_Hirshfeld_moment_muB": 0.0, "segregation_energy_eV": -1.31}}, {"form": "interstitial, 0.2 Å from the plane", "such_places_per_nm2": 1.41, "r²SCAN": {"nearest_site_of_the_clean_cell_A": 1.46, "guest_to_neighbours_A": {"Si": [1.9, 1.97], "Ti": [2.05, 2.3, 2.3], "W": [2.45, 2.45]}, "guest_Voronoi_volume_A3": 9.5, "largest_move_of_the_host_A": 0.43, "guest_Bader_charge_e": -2.22, "guest_Hirshfeld_moment_muB": 0.0, "segregation_energy_eV": -1.25}}], "lowest_form": {"segregation_energy_eV": {"r²SCAN": -2.19, "PBEsol": -2.13, "RPBE": -2.12}, "agreement": "The methods agree on the sign. In r²SCAN, PBEsol and RPBE the interface binds the guest. They span 0.07 eV, or 3% of the largest."}, "cohesion": {"method": "The cell is parted between its two materials by 13 Å of vacuum, with a dipole correction, and relaxed. The change in the work of separation is the guest's energy on the faces less that in its lowest form at the interface (Rice and Wang's measure), so a positive one strengthens it and a negative one embrittles it. This is ideal brittle parting, with no plasticity, and it matters only as far as the guest gathers there. r²SCAN relaxed 6 of the potential's forms on the faces. The two materials stay joined at the cell's second interface.", "lab_check": "This sort missed its lab check, of the sign of a guest's effect on adhesion. With the guest in the lowest form that counted on either face, r²SCAN (in some cases r²SCAN+rVV10) had the right sign in 12 of 13 cases where it lowers a measured adhesion, and in 6 of 11 where it raises one (3 of 11 before we found values on oxides' faces unsound, and stopped counting them). With the guest kept on the wire's face those were 9 of 13 and 9 of 11. Most of the measurements are loose, and a bare face can be far more reactive than a real one.", "doubts": ["Some of these results are doubtful; see the notes after them."], "with_the_guest_on_the_face_of_the_wire": {"form": "added, 1.0 Å beyond the outermost plane of the face of WSi2", "r²SCAN": {"guest_to_neighbours_A": {"Si": [1.87, 1.87], "W": [2.4, 2.4]}, "largest_move_of_the_host_A": 0.3, "guest_Bader_charge_e": -1.93, "guest_Hirshfeld_moment_muB": 0.0, "change_in_work_function_eV": 0.49, "segregation_energy_eV": -2.46}, "PBEsol": {"guest_Hirshfeld_moment_muB": 0.0}, "RPBE": {"guest_Hirshfeld_moment_muB": 0.0}, "change_in_work_of_separation_eV_per_guest": {"r²SCAN": -0.28, "PBEsol": -0.13, "RPBE": -0.29}, "at_this_coverage": {"r²SCAN": {"J_m2": -0.06, "percent_of_the_clean_work": -1.4}}, "agreement": "The methods agree on the sign. In r²SCAN, PBEsol and RPBE it lowers the work of separation of the interface. They span 0.16 eV, or 55% of the largest."}, "with_the_guest_on_the_face_of_the_other_material": {"form": "added, 1.4 Å beyond the outermost plane of the face of TiN", "r²SCAN": {"guest_to_neighbours_A": {"Ti": [2.14, 2.14, 2.14]}, "largest_move_of_the_host_A": 0.07, "guest_Bader_charge_e": -1.33, "guest_Hirshfeld_moment_muB": 0.12, "change_in_work_function_eV": 0.24, "segregation_energy_eV": -2.0}, "PBEsol": {"guest_Hirshfeld_moment_muB": 0.04}, "RPBE": {"guest_Hirshfeld_moment_muB": 0.06}, "change_in_work_of_separation_eV_per_guest": {"r²SCAN": 0.19, "PBEsol": 0.29, "RPBE": 0.17}, "at_this_coverage": {"r²SCAN": {"J_m2": 0.04, "percent_of_the_clean_work": 1.0}}, "agreement": "The methods agree on the sign. In r²SCAN, PBEsol and RPBE it raises the work of this parting, which isn't the easiest. They span 0.12 eV, or 41% of the largest."}, "notes_on_the_results": {"doubts": ["In r²SCAN, PBEsol and RPBE, on the faces, the cell without the guest is magnetic, and the guest can change its moments.", "The clean WSi2 parts more easily within itself, so this isn't where the joint would break, and its own atoms may also gain by staying on the other face."]}}, "structure": {"about": "The lowest form at the interface, relaxed in r²SCAN, in Å, from the guest outwards. The interface is normal to z.", "cell": [[9.029, 0.0, 0.0], [4.46, 7.851, 0.0], [1.113, 0.648, 23.214]], "atoms": "B 0.00 0.00 0.00; Si -1.28 0.84 -1.11; Si 1.28 -0.85 -1.20; Ti 1.43 -0.73 1.40; Ti -1.61 -0.74 1.41; Ti -0.14 1.84 1.42; W 1.13 1.92 -1.02; W -1.04 -1.98 -1.05; N -0.12 -1.62 2.55; N 1.36 1.01 2.56; N -1.63 0.98 2.58; Si -3.28 -0.72 -0.86; Si 0.06 1.29 -3.26; Si -1.06 3.26 -0.82; Si 3.40 0.57 -0.86; Si 0.06 -1.35 -3.29; Si 1.21 -3.29 -0.85; Ti -0.13 -3.40 1.41; Ti 2.91 1.90 1.38; Ti -0.16 0.12 3.79; W -2.21 -0.02 -3.26; Ti -3.13 1.87 1.57; W 2.34 -0.03 -3.26; N 2.90 -1.63 2.57; N -3.15 -1.62 2.53; N -0.18 3.62 2.54; Si -2.23 2.60 -3.22; Si 2.31 2.58 -3.22; Si -2.16 -2.64 -3.28; Ti 1.37 -2.50 3.77; Ti 2.87 0.13 3.77; Ti -1.66 -2.50 3.71; Si -3.28 -3.30 -1.17; Ti -3.14 -3.38 1.31; Si 3.35 3.32 -0.87; Si 2.36 -2.66 -3.23; Ti 1.34 2.75 3.71; Ti -3.16 0.11 3.77; Ti -4.67 -0.71 1.41; Ti -1.67 2.75 3.78; W 0.09 -3.95 -3.24; N 4.36 1.00 2.58; N 1.34 -0.74 5.00; N 2.83 3.62 2.54; N -1.66 -0.74 4.99; N -0.18 1.86 4.99; Si -1.05 0.61 -5.51; Si -4.44 -1.34 -3.23; Si 1.24 -0.69 -5.51; Si 4.56 1.28 -3.21; W 1.21 1.92 -5.51; W -1.02 -2.00 -5.52; W -5.53 -2.01 -1.00; W 5.58 1.97 -0.99; N -0.14 -3.35 4.99; N 2.82 1.87 4.99; N -3.19 1.88 5.02; Ti 4.33 2.75 3.77; Ti -4.65 -2.49 3.71; Ti -0.18 -1.62 6.24; Ti 1.31 1.01 6.24; Si -3.28 -0.69 -5.53; Si -1.05 3.23 -5.53; Si 3.47 0.61 -5.51; Si 1.24 -3.32 -5.50; Ti -1.70 1.01 6.28; W -3.30 1.92 -5.51; N -3.15 -3.36 4.96; W -4.43 -3.96 -3.26; N -4.69 -0.74 4.99; Ti 2.84 -1.61 6.23; Ti -3.18 -1.59 6.19; Ti -0.23 3.61 6.19; Ti -6.18 -3.36 1.42; Si -3.28 -3.32 -5.51; Si 3.47 3.23 -5.50; N 5.85 3.62 2.58; N -0.20 0.14 7.45; Ti 4.33 1.01 6.26; Ti 2.82 3.61 6.19; Si 0.12 1.27 -7.78; Si 0.12 -1.37 -7.77; N 2.81 0.13 7.44; N -1.67 -2.47 7.38; N 1.32 -2.48 7.45; N 1.28 2.73 7.38; W -5.54 -2.00 -5.51; W -2.13 -0.05 -7.78; N -3.21 0.13 7.44; N -1.72 2.76 7.44; W 2.38 -0.05 -7.76; Si -2.15 2.56 -7.77; Si -2.12 -2.67 -7.78; Si 2.35 2.56 -7.78; Si 2.41 -2.67 -7.78; N -6.18 -3.35 4.99; W 0.15 -3.98 -7.77; Ti -1.71 -0.76 8.59; Ti 1.30 -0.75 8.67; Ti -0.20 1.90 8.60; N 4.30 2.75 7.44; Si -4.39 -1.37 -7.79; N -4.71 -2.47 7.38; Si 4.64 1.26 -7.77; Ti 2.79 1.89 8.55; Ti -0.20 -3.35 8.59; Ti 5.81 3.62 6.28; Ti -3.19 -3.36 8.34; Ti 4.32 -0.75 8.55; Ti 2.86 -3.36 8.60; W -4.36 -3.98 -7.78; Si 1.31 -0.71 -9.99; Si -0.98 0.59 -10.06; W -0.98 -2.04 -10.02; W 1.27 1.90 -10.05; Si -3.23 -0.72 -10.06; Ti 5.83 1.89 8.65; Si 3.52 0.58 -10.00; Si -0.99 3.21 -10.10; Si 1.31 -3.34 -10.05; W -3.23 1.90 -10.02; W -0.97 0.57 10.96; Si -0.88 -2.01 10.81; Si 1.32 1.81 10.81; Si -3.22 -3.34 -10.10; Si 3.51 3.21 -10.06; Si 1.33 -0.73 11.14; Si -3.24 -0.72 10.83; Si -1.01 3.17 10.84; W 1.33 -3.37 10.96; Si 3.53 -1.99 10.81; W 3.56 0.57 10.98; W -5.48 -2.03 -10.05; Si 3.54 3.15 10.83; W -3.19 -3.36 10.90; Si 5.79 1.87 11.12"}, "run_times": ["relaxations with the learned potential PET-MAD, which propose the guest's sites, 4 runs (81 to 135 atoms): 146 to 255 s each on 16 vCPUs (AMD EPYC).", "r²SCAN relaxation, 15 runs (81 to 136 atoms): 47 to 633 s each on 8 vCPUs (AMD EPYC, Intel Xeon).", "r²SCAN single point, with a search for lower electronic states, in the DFT code, 4 runs (81 to 82 atoms): 194 to 464 s each on 8 vCPUs (AMD EPYC).", "PBEsol stresses of the perfect crystal, for its lattice, in the DFT code (3 atoms): 22 s on 16 vCPUs (AMD EPYC).", "PBEsol single point, with a search for lower electronic states, in the DFT code, 4 runs (81 to 82 atoms): 87 to 263 s each on 8 vCPUs (AMD EPYC, Intel Xeon).", "RPBE stresses of the perfect crystal, for its lattice, in the DFT code (3 atoms): 25 s on 16 vCPUs (AMD EPYC).", "RPBE single point, with a search for lower electronic states, in the DFT code, 4 runs (81 to 82 atoms): 109 to 252 s each on 8 vCPUs (AMD EPYC).", "r²SCAN single point, with a search for lower electronic states, in the DFT code, 6 runs (135 to 136 atoms): 604 to 1,966 s each on 16 vCPUs (AMD EPYC, AMD EPYC 9755, Intel Xeon, Intel Xeon Platinum 8259CL).", "PBEsol single point, with a search for lower electronic states, in the DFT code, 2 runs (135 to 136 atoms): 356 to 720 s each on 16 vCPUs (AMD EPYC, Intel Xeon).", "RPBE single point, with a search for lower electronic states, in the DFT code, 2 runs (135 to 136 atoms): 262 to 429 s each on 16 vCPUs (AMD EPYC).", "r²SCAN relaxation, 9 runs (135 to 136 atoms): 747 to 4,676 s each on 16 vCPUs (AMD EPYC, AMD EPYC 9755, Intel Xeon).", "r²SCAN single point, with a search for lower electronic states, in the DFT code (135 atoms): 134 s on one H200.", "r²SCAN single point, with a search for lower electronic states, in the DFT code, in which at least one calculation stopped for want of memory, 3 runs: 224 to 313 s each on 16 vCPUs (AMD EPYC, Intel Xeon).", "r²SCAN single point, with a search for lower electronic states, in the DFT code, 3 runs (136 atoms): 2,063 to 5,489 s each on 32 vCPUs (Intel Xeon).", "PBEsol single point, with a search for lower electronic states, in the DFT code, 4 runs (136 to 433 atoms): 20 to 61 s each on one H100.", "PBEsol single point, with a search for lower electronic states, in the DFT code (135 atoms): 50 s on one H200.", "RPBE single point, with a search for lower electronic states, in the DFT code, 4 runs (136 to 433 atoms): 22 to 77 s each on one H100.", "RPBE single point, with a search for lower electronic states, in the DFT code (135 atoms): 58 s on one H200.", "r²SCAN relaxation (433 atoms): 16 s on one H100.", "r²SCAN single point, with a search for lower electronic states, in the DFT code, 2 runs (432 to 433 atoms): 51 to 52 s each on one H100."]}